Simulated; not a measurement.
{"formula": "C15H17FeI2N2O3", "space_group": "P-1", "property": "magnetic ground state among collinear orders", "method": {"name": "r²SCAN+rVV10", "program": "dft", "known_error": "On insulators without a U in our tests, it told rightly whether a magnet has a net moment or is an antiferromagnet in 124 of 135, missed measured ordered moments by 0.4 μB on average, and gave an order to 9 of 22 that really have none. Its competing phases and elements may have used any of our builds. Put on one zero, their energies agreed within 0.13 meV per atom in nine of ten, but about one magnetic run in fifty ended in another state."}, "notes": ["The moments are spins alone, and a site's is that within a sphere whose radius is about 0.4 of its atom's shortest bond.", "A label such as N2 counts that element's sites, in the structure's order.", "The values with spin–orbit coupling rest on a further run, with no atom moved and the spins started along c. All the others leave it out.", "Without a U, the gap in r²SCAN+rVV10 of a compound with moments on an open d shell can be several times too narrow."], "caution": "Some of these results are doubtful; see the notes after them.", "values": {"magnetic_order": "antiferromagnetic", "kind_of_order_is_decided_in_this_method": true, "net_moment_μB_per_formula_unit": 0.0, "site_moments_μB": {"N2": [0.04, -0.04], "Fe": [3.77, -3.77], "O1": [0.15, -0.15], "O3": [0.09, -0.09]}, "with_spin_orbit": {"sizes_of_spin_moments_μB": {"Fe": 3.77}}, "without_it_on_the_same_k_points": {"sizes_of_spin_moments_μB": {"Fe": 3.77}}, "list_of_orders": [{"order": "spins opposed in all of the Fe–Fe pairs at 3.04 Å, all at 7.16 Å, none at 8.46 Å and none at 11.09 Å", "energy_meV_per_magnetic_atom": -15.8}, {"order": "spins opposed in all of the Fe–Fe pairs at 3.04 Å, none at 7.16 Å, all at 8.46 Å and none at 11.09 Å", "energy_meV_per_magnetic_atom": -15.8}, {"order": "spins opposed in all of the Fe–Fe pairs at 3.04 Å, none at 7.16 Å, all at 8.46 Å and all at 11.09 Å", "energy_meV_per_magnetic_atom": -15.7}, {"order": "spins opposed in all of the Fe–Fe pairs at 3.04 Å, all at 7.16 Å, none at 8.46 Å and all at 11.09 Å", "energy_meV_per_magnetic_atom": -15.7}, {"order": "the ground state's order (spins opposed in all of the Fe–Fe pairs at 3.04 Å, all at 7.16 Å, all at 8.46 Å and all at 11.09 Å)", "energy_meV_per_magnetic_atom": -15.7}, {"order": "parallel spins", "energy_meV_per_magnetic_atom": 0}]}, "structure": {"cell": {"a": 8.109, "b": 8.717, "c": 13.773, "alpha": 87.36, "beta": 85.82, "gamma": 63.4}, "sites": [["N", "2i", 0.0447, 0.2262, 0.4169], ["N", "2i", 0.0672, 0.431, 0.2671], ["H", "2i", 0.0121, 0.9883, 0.5954], ["H", "2i", 0.0601, 0.3326, 0.7997], ["H", "2i", 0.0668, 0.0482, 0.7469], ["H", "2i", 0.0784, 0.2111, 0.4883], ["H", "2i", 0.1256, 0.5698, 0.0421], ["H", "2i", 0.1901, 0.8022, 0.54], ["H", "2i", 0.1994, 0.6685, 0.3794], ["H", "2i", 0.2575, 0.0243, 0.3338], ["H", "2i", 0.3227, 0.1632, 0.3925], ["H", "2i", 0.364, 0.2631, 0.0303], ["H", "2i", 0.3574, 0.4551, 0.3487], ["H", "2i", 0.3603, 0.0035, 0.5828], ["H", "2i", 0.3784, 0.087, 0.6943], ["H", "2i", 0.3747, 0.5399, 0.4597], ["H", "2i", 0.4022, 0.0679, 0.1735], ["H", "2i", 0.399, 0.6452, 0.9419], ["H", "2i", 0.4346, 0.1673, 0.5829], ["Fe", "2i", 0.088, 0.4819, 0.5971], ["C", "2i", 0.0438, 0.536, 0.19], ["C", "2i", 0.0826, 0.8474, 0.5992], ["C", "2i", 0.1467, 0.4808, 0.1028], ["C", "2i", 0.1466, 0.9129, 0.7641], ["C", "2i", 0.1693, 0.7922, 0.6953], ["C", "2i", 0.1915, 0.2659, 0.2614], ["C", "2i", 0.2129, 0.1586, 0.3529], ["C", "2i", 0.2291, 0.8595, 0.8524], ["C", "2i", 0.2782, 0.3104, 0.0967], ["C", "2i", 0.2774, 0.614, 0.7128], ["C", "2i", 0.2772, 0.5385, 0.4094], ["C", "2i", 0.3001, 0.2013, 0.1765], ["C", "2i", 0.3382, 0.122, 0.6189], ["C", "2i", 0.335, 0.6866, 0.873], ["C", "2i", 0.3597, 0.5675, 0.803], ["O", "2i", 0.1538, 0.2446, 0.6155], ["O", "2i", 0.1579, 0.4773, 0.4569], ["O", "2i", 0.2971, 0.4999, 0.6487], ["I", "2i", 0.2106, 0.04, 0.9537], ["I", "2i", 0.4678, 0.6922, 0.1681]], "relaxed_in": "r²SCAN+rVV10", "starting_structure": "a measured one from the Crystallography Open Database"}, "ground_state": {"method": "r²SCAN+rVV10", "program": "dft", "energy_above_hull_meV_per_atom": 259}, "notes_on_the_results": {"notes": ["By their coarse meshes of k-points, the list's energies can be several meV off.", "Some of its opposed spins lie within one molecule or ion, so they may only be paired there, with no long-range order.", "Spins are opposed in all of the Fe–Fe pairs at 3.06 Å. The spins form alternating (001) layers, 2.7 to 11.1 Å apart.", "This is the lowest state found from 17 collinear starts. The list's distances and energies, per Fe, are from rougher runs with fewer k-points, on the structure relaxed from parallel spins. With the two compared states relaxed and with the full k-points, this state lies 17.5 meV per Fe below parallel spins. The order that is lowest in the list has no final run to set against this one, so the pattern of the opposed spins is in doubt. The list leaves out further states, from −15.7 up."]}}